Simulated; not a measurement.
{"formula": "Tm2CdS4", "space_group": "Fd-3m", "property": "refractive index and optical absorption", "method": {"name": "r²SCAN by independent particles, moved to HSE06's gap, without excitons, local fields, phonons or spin–orbit coupling", "program": "our DFT code", "known_error": "We have no test with 4f electrons held in the core, and in our tests on 54 other crystals with direct gaps over 1.2 eV, it missed the refractive index measured below the gap by 3% on average."}, "notes": ["The 4f electrons of Tm are held in the core, so every transition from or to them is missing, and the real crystal can absorb light below these onsets.", "The onsets share the error of HSE06's gap. In our tests on six semiconductors with 4f electrons in the core, HSE06's gap was narrower than the measured one, mostly an edge of absorption, by 0.35 eV on average and by up to 0.6.", "The remaining notes are on the crystal's structure and ground state.", "Tm is calculated as trivalent, with its 4f electrons held in the core, so their moment and levels are left out. Its PAW file is pslibrary's, regenerated with an added f projector that was set by agreement with VASP.", "The gap in r²SCAN is typically 20 to 30% too narrow, by our tests."], "caution": "Some of these results are doubtful; see the notes after them.", "structure": {"origin_choice": 2, "cell": {"a": 11.11}, "sites": [["Tm", "16c", 0, 0, 0], ["Cd", "8b", 0.375, 0.375, 0.375], ["S", "32e", 0.2421, 0.2421, 0.2421]], "relaxed_in": "r²SCAN", "starting_structure": "a calculated one from the Materials Project"}, "values": {"refractive_index_at_long_wavelengths": 2.33, "electronic_permittivity": 5.42, "refractive_index_at_589_nm": 2.48, "abbe_number": null, "onset_of_direct_absorption_at_1_per_μm_eV": 2.42, "onset_above_band_gap_eV": 0.28, "onset_of_direct_absorption_at_10_per_μm_eV": 3.95, "direct_absorption_at_589_nm_per_μm": 0, "efficiency_of_an_ideal_solar_cell_0.5_μm_thick_by_direct_absorption_percent": 12.0}, "ground_state": {"method": "r²SCAN", "program": "our DFT code", "energy_above_hull_meV_per_atom": 0, "magnetic_order_without_4f_moments": "none"}, "notes_on_the_results": {"notes": ["Every transition is moved up by 0.53 eV, which makes the least direct gap 2.14 eV, as in HSE06. That is also its band gap.", "The transition across r²SCAN's least direct gap, at Γ, is allowed: its Kane energy 2|p|²/m is 1.3 eV, as a mean over polarisations. That is summed over the 3 transitions within about 0.03 eV of the lowest.", "Up to 9 eV, the mean ε₂, smoothed, has peaks of 9.9 at 4.8 eV and 9.3 at 8.0 eV.", "The index rises by 0.0896 from 656 to 486 nm, for an Abbe number of 16.5, which doesn't count, since the crystal absorbs at or near those wavelengths.", "Sunlight (AM1.5G) offers 11.7 mA/cm² above the band gap of 2.14 eV, of which a film 500 nm thick on a mirror, with no reflection at its front, absorbs 7.2. With only the radiative loss of a perfect absorber with that gap, a film's efficiency would be 12.0%.", "The remaining notes are on the crystal's structure and ground state.", "Learned potentials relaxed some other structures of this formula and put them higher, and DFT didn't calculate them, so one may still be lower."]}, "run_times": {"this_property": ["Our DFT code, HSE06 single point (14 atoms, 3×3×3 k-mesh): 12 s on 16 vCPUs (AMD EPYC).", "Our DFT code, r²SCAN single point with independent-particle optics, 2 runs (14 atoms, 4×4×4 k-mesh): 12 s (1 k-point for the optics, 45 empty bands) and 2.8 min (83 empty bands) on 4 vCPUs (AMD EPYC).", "Together these used 15 vCPU-minutes."]}}